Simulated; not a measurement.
{"formula": "CuZn", "space_group": "Pm-3m", "property": "a first look at the mean thermal expansion and, from orthorhombic up, each axis's", "method": {"name": "quasi-harmonic phonons in a learned potential, starting from the crystal as relaxed in r²SCAN", "program": "the learned potential PET-OMAD", "settings": {"potential": "PET-OMAD"}, "in_general": "The potential, not DFT, relaxes the crystal, whose phonons are calculated with it pulled and pushed. Grüneisen's relation gives the expansion, at the volume of 0 K. A potential's phonons can change erratically with strain. Which axis expands most is often wrong. The potential gives the forces and stresses. Our own scripts relax the crystal and take its compliance and force constants by finite differences, phonopy interpolates those, and the scripts sum over the modes."}, "caution": "Some of these results are doubtful; see the notes after them.", "structure": {"cell": {"a": 2.919}, "sites": [["Cu", "1a", 0, 0, 0], ["Zn", "1b", 0.5, 0.5, 0.5]], "relaxed_in": "r²SCAN", "starting_structure": "a measured one from the Crystallography Open Database"}, "values": {"mean_linear_thermal_expansion_at_300_K_by_a_learned_potential_in_10⁻⁶/K": null, "mean_linear_thermal_expansion_from_300_to_1000_K_by_a_learned_potential_in_10⁻⁶/K": null, "mean_Grüneisen_parameter_at_300_K_by_a_learned_potential": null, "thermal_pressure_coefficient_at_300_K_by_a_learned_potential_in_MPa/K": null, "Reuss_bulk_modulus_at_300_K_by_a_learned_potential_in_GPa": null, "heat_capacity_at_constant_pressure_at_300_K_by_a_learned_potential_in_J/(K·mol_of_atoms)": null, "thermal_expansion_along_a_at_300_K_by_a_learned_potential_in_10⁻⁶/K": null, "thermal_expansion_along_b_at_300_K_by_a_learned_potential_in_10⁻⁶/K": null, "thermal_expansion_along_c_at_300_K_by_a_learned_potential_in_10⁻⁶/K": null}, "notes_on_the_results": {"notes": ["Thermal expansion, quasi-harmonic to first order, in the learned potential PET-OMAD, which learned PBEsol: not settled, since on a structure that the potential relaxed and DFT didn't, the crystal's phonons, averaged over its pulls and pushes, have an imaginary mode of 25i cm⁻¹ at q = (0.47, 0.47, 0.03), which has 56% of its kinetic energy on Cu. It may be unstable, or turn so under a slight strain, but a potential can also invent such a mode. Here q is in the reciprocal axes of the conventional cell."]}, "run_times": {"this_calculation": ["The learned potential PET-OMAD, relaxation (2 atoms): 7 s on 4 vCPUs (Intel Xeon).", "The learned potential PET-OMAD, relaxation, and quasi-harmonic phonons in supercells (2-atom unit cell): 23 s on 4 vCPUs (Intel Xeon).", "Together these used 2.0 vCPU-minutes."]}}